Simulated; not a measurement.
{"reaction": "Ga(OMe) → GaH + HCHO", "what": "β-Hydride elimination from OMe in methoxogallium, in the gas", "ligands": {"OMe": "methoxo"}, "about": "Each species is calculated as one uncharged molecule in vacuum, in its lowest form found, whatever its form in a real solid, liquid or vapour. Molecules are chosen to fill series, and some have never been made.", "series": ["β-Hydride elimination from OMe in M(OMe), in the gas", "β-Hydride elimination from X in GaX, in the gas"], "method": {"program": "The DFT code, in Gaussian basis sets, with all electrons and scalar relativity (X2C).", "structures": "Shapes, conformers and spins were searched with the learned potential OrbMol-v2. The lowest few of each spin were then relaxed in PBE0-D3(BJ), which also gave the harmonic vibrations. That used x2c-TZVPPall on C and H, and the energies' basis on other atoms.", "energies": "Single points on those structures, each with a search for lower electronic states, in x2c-TZVPPall (quadruple zeta from K on) with added diffuse functions, and with no counterpoise correction. Open shells are unrestricted, and so is a singlet where that lowers it. Each species has the spin that is lowest in ωB97M-V, which is the main method. ωB97M(2) is a double hybrid.", "CCSD(T)": "On restricted Hartree–Fock orbitals, in x2c-TZVPPall, plus MP2's change on going to x2c-QZVPPall with added diffuse functions. Hf to Hg instead have cc-pwCVTZ-PP and cc-pwCVQZ-PP, with core potentials. The valence is correlated, with any shells just under it, and the rest is frozen. It isn't extrapolated to a complete basis.", "thermal_terms": "An ideal gas at 1 bar, of rigid rotors with PBE0-D3(BJ)'s unscaled harmonic vibrations. The entropy of modes under about 100 cm⁻¹ is damped by Grimme's formula. Only one conformer counts, so entropies and free energies of floppy molecules are rough. All the methods share these terms, and the spin–orbit shift.", "charges_and_bond_orders": "Intrinsic charges and spin populations come from the DFT code's own form of intrinsic atomic orbitals, and bond orders are Wiberg–Mayer indices in similar orbitals.", "spin_orbit_coupling": "Only degenerate radicals' first-order lowering is counted, from their PBE0 orbitals, or for a free atom from the DFT code's built-in PBE atom."}, "check_against_measurements": "This kind of step is unchecked, as the check had no such case. On 16 measured enthalpies of reductive elimination (of H2, CH4, SiH4 or a halogen, mostly from groups 13 and 14), ωB97M-V is off by a mean of 11 kJ/mol (3.7%), and passes the marks that were set beforehand.", "check_of_the_search": "Of 139 random reactions that were searched again, with 2.5 times the effort and other random starts, 0 of 263 species and 2 of 32 saddles came out over 4 kJ/mol lower. The largest fall in a barrier was 41 kJ/mol (13%). The reaction enthalpies moved by a mean of 0.1 kJ/mol (0.04%). That leaves out 1 whose repeat hadn't ended.", "products_less_reactants": {"enthalpy_at_298_K_kJ_per_mol": {"ωB97M-V": 213.8, "PBE0-D3(BJ)": 224.3, "r²SCAN-D4": 230.2, "ωB97M(2)": 218.5, "CCSD(T)": 212.8}, "agreement": "The 5 values agree on its sign. They span 17 kJ/mol, or 8% of ωB97M-V's.", "its_parts_kJ_per_mol": {"ωB97M-V electronic energy": 236.6, "spin–orbit shift": 0.0, "PBE0-D3(BJ) zero-point energy": -26.4, "heating to 298 K": 3.6}, "PBE0-D3(BJ)_entropy_at_298_K_J_per_mol_K": 121, "ωB97M-V_Gibbs_energy_at_1_bar_kJ_per_mol": {"298 K": 178, "500 K": 151, "700 K": 124}, "D3(BJ)_dispersion's_part_of_PBE0's_value_kJ_per_mol": 4.2}, "barrier": {"path": "One step, in the reactant's spin, in which a hydrogen moves from the ligand's β carbon to the centre, through a four-membered ring. No other mechanism was searched, and one may be faster.", "no_result": "In 48 tries the learned potential OrbMol-v2 found no saddle point that joins these reactants and products. That doesn't show that there is none."}, "species": [{"species": "Ga(OMe)", "name": "methoxogallium", "formula": "CH3GaO", "spin": "singlet", "spins_tried": ["singlet", "triplet"], "starts_relaxed": {"by the learned potential": 30, "by DFT, until clearly higher": 6}, "in_PBE0-D3(BJ)": {"bonds_to_the_centre": [{"ligand": "OMe", "count": 1, "distances_Å": {"Ga–O": 1.787}, "bond_order": 1.01, "relaxed_force_constant_N_per_m": 275, "ligand's_intrinsic_charge_e": -0.44}], "centre's_charge_e": {"intrinsic": 0.44, "Bader": 0.69}, "dipole_moment_D": 0.71, "highest_filled_level_eV": -7.15, "orbital_gap_eV": 6.11, "zero_point_energy_kJ_per_mol": 105.9, "entropy_at_298_K_J_per_mol_K": 297, "strongest_harmonic_infrared_bands_[cm⁻¹,km/mol]": [[505, 82], [1168, 125], [1187, 250], [2997, 123], [3059, 96]], "atoms_Å": "Ga 0.000 0.000 0.000; C 1.292 -0.235 -2.811; O 0.665 -0.470 -1.590; H 1.567 0.819 -2.936; H 2.206 -0.832 -2.896; H 0.634 -0.511 -3.642"}}, {"species": "GaH", "name": "gallium monohydride", "formula": "HGa", "spin": "singlet", "spins_tried": ["singlet", "triplet"], "starts_relaxed": {"by the learned potential": 14, "by DFT, until clearly higher": 2}, "in_PBE0-D3(BJ)": {"bonds_to_the_centre": [{"ligand": "H", "count": 1, "distances_Å": {"Ga–H": 1.674}, "bond_order": 0.96, "relaxed_force_constant_N_per_m": 145, "ligand's_intrinsic_charge_e": -0.2}], "centre's_charge_e": {"intrinsic": 0.2, "Bader": 0.51}, "dipole_moment_D": 0.47, "highest_filled_level_eV": -5.97, "orbital_gap_eV": 4.27, "zero_point_energy_kJ_per_mol": 9.4, "entropy_at_298_K_J_per_mol_K": 200, "strongest_harmonic_infrared_bands_[cm⁻¹,km/mol]": [[1572, 852]], "atoms_Å": "Ga 0.000 0.000 0.000; H -1.279 0.527 0.943"}}, {"species": "HCHO", "name": "formaldehyde", "formula": "CH2O", "smiles": "C=O", "spin": "singlet"}], "run_times": ["search over shapes, conformers and spins, with the learned potential OrbMol-v2, 3 runs (2 to 6 atoms): 12 to 35 s each on 4 vCPUs (AMD EPYC, Intel Xeon).", "PBE0-D3(BJ) relaxations and vibrations, in the DFT code, 3 runs (2 to 6 atoms): 8 to 165 s each on 4 vCPUs (AMD EPYC).", "single points in four functionals, with PBE0's charges and bond orders, in the DFT code, 3 runs (2 to 6 atoms): 11 to 33 s each on 4 vCPUs (AMD EPYC).", "CCSD(T) in a triple-zeta basis, and MP2 in a quadruple-zeta one, in the DFT code (6 atoms): 14 s on 8 vCPUs (AMD EPYC).", "CCSD(T) in a triple-zeta basis, and MP2 in a quadruple-zeta one, in the DFT code, 2 runs (2 to 4 atoms): 4 to 5 s each on 4 vCPUs (AMD EPYC).", "search for the saddle point, with the learned potential OrbMol-v2 (6 atoms): 111 s on 4 vCPUs (Intel Xeon)."]}